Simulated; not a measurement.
{"formula": "ScRu5Ga6", "space_group": "Immm", "property": "relaxed structure and formation energy", "method": {"name": "r²SCAN", "program": "dft", "known_error": "On alloys and other crystals with few anions or none in our tests, it missed measured formation enthalpies by 0.05 eV per atom and volumes by 1.5% on average. Its competing phases and elements may have used any of our builds. Put on one zero, their energies agreed within 0.13 meV per atom in nine of ten, but about one magnetic run in fifty ended in another state."}, "notes": ["A learned potential took the relaxation's first steps, and DFT finished it. No distortion of lower symmetry was looked for, except any that an order of spins or orbitals brings, so the crystal may be unstable against one.", "The hull is built from a list of measured and predicted phases of these elements, in the same method. Most of those were relaxed by a learned potential and then loosely by DFT, which in a few left the potential's cell as it was.", "In our tests the cohesive energies of 22 transition metals missed by 0.4 eV per atom on average, and a compound carries its elements' errors in proportion.", "The states at the Fermi level are averaged over about 0.1 eV.", "A label such as Ru1 counts that element's sites, in the structure's order.", "The formation energy is relative to hcp Sc (ferromagnetic in r²SCAN, unlike the real metal; the moments lower that metal by about 40 meV per Sc atom), hcp Ru and α-Ga.", "Our list of phases has no other structure of this formula, so none was compared."], "structure": {"cell": {"a": 4.294, "b": 6.149, "c": 12.845}, "sites": [["Sc", "2a", 0, 0, 0], ["Ru", "2d", 0.5, 0, 0.5], ["Ru", "4i", 0, 0, 0.3315], ["Ru", "4j", 0.5, 0, 0.1507], ["Ga", "4h", 0, 0.2196, 0.5], ["Ga", "8l", 0, 0.2664, 0.1773]], "relaxed_in": "r²SCAN", "before_relaxation": {"source": "a calculated one from the Alexandria database", "space_group": "Immm", "cell": {"a": 4.336, "b": 6.193, "c": 12.997}, "sites": [["Sc", "2a", 0, 0, 0], ["Ru", "2d", 0.5, 0, 0.5], ["Ru", "4i", 0, 0, 0.3317], ["Ru", "4j", 0.5, 0, 0.1508], ["Ga", "4h", 0, 0.2213, 0.5], ["Ga", "8l", 0, 0.2653, 0.177]]}}, "values": {"formation_energy_eV_per_atom": -0.415, "energy_above_hull_meV_per_atom": 48, "cohesive_energy_eV_per_atom": 4.79, "band_gap_eV": 0.0, "states_at_fermi_level_per_eV_per_atom": 0.43, "unenhanced_sommerfeld_coefficient_mJ_per_K2_per_mol_of_atoms": 1.01, "density_g_per_cm3": 9.48, "volume_Å3_per_atom": 14.13, "magnetic_order": "none", "dimensions_of_bonding": 3, "is_polar": false, "nearest_neighbours_Å": {"Ru–Ga": 2.54, "Sc–Ga": 2.75}, "neighbours": {"Sc": "8 Ga (4 at 2.75 and 4 at 2.81 Å) and 6 Ru (4 at 2.89 and 2 at 3.07 Å)", "Ru1": "8 Ga (4 at 2.54 and 4 at 2.69 Å), 4 Ru at 3.05 Å and 2 Sc at 3.07 Å", "Ru2": "8 Ga (2 at 2.55, 2 at 2.57 and 4 at 2.59 Å) and 6 Ru (2 at 3.05, 2 at 3.08 and 2 at 3.16 Å)", "Ru3": "8 Ga (2 at 2.59, 2 at 2.64 and 4 at 2.72 Å), 2 Sc at 2.89 Å and 4 Ru (2 at 3.08 and 2 at 3.16 Å)", "Ga1": "6 Ru (2 at 2.54, 2 at 2.55 and 2 at 2.59 Å), 1 Ga at 2.70 Å and 2 Sc at 2.75 Å", "Ga2": "7 Ru at 2.57 to 2.72 Å, 1 Sc at 2.81 Å and 3 Ga (2 at 2.85 and 1 at 2.87 Å)"}, "lowest_mixture_of_other_formulas": [{"formula": "RuGa2", "space_group": "Fddd", "share_of_atoms": 0.5, "formation_energy_eV_per_atom": -0.439, "structure_is_from": "the Materials Project"}, {"formula": "ScRu3Ga2", "space_group": "P-3m1", "share_of_atoms": 0.5, "formation_energy_eV_per_atom": -0.488, "structure_is_by_analogy": true}], "energy_above_that_mixture_meV_per_atom": 48}, "notes_on_the_results": {"notes": ["No lower state came from starting with parallel or opposed spins."]}, "run_times": {"relaxation_and_ground_state": ["The learned potential PET-MAD, first guess at the structure, which DFT may not use (12 atoms): 12 s on 4 vCPUs (AMD EPYC).", "r²SCAN single point, 9 runs (12 atoms): from 12 s (240 k-points, light settings) to 33 s (192 k-points, spin-polarised, light settings) on 4 vCPUs (AMD EPYC), summing to 3.1 min.", "r²SCAN single point, 3 runs: from 9 s (12 atoms, 540 k-points) to 31 s (24 atoms, 120 k-points, spin-polarised, light settings) on 16 vCPUs (AMD EPYC), summing to 56 s.", "r²SCAN relaxation, 2 runs (12 atoms): 15 s (240 k-points, 8 steps) and 15 s (540 k-points, 4 steps) on 16 vCPUs (AMD EPYC).", "r²SCAN single point with band energies (12 atoms, 243 k-points, bands at 220 k-points): 16 s on 16 vCPUs (AMD EPYC).", "Together these used 40 vCPU-minutes."]}}